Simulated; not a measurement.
{"material": "amorphous BNbO₄ on Si", "family": "amorphous insulators on silicon, germanium and other cubic channels", "design": {"channel": "Si", "host": "B", "guest": "Nb", "share": 0.5, "nitrogen": 0}, "what": "one periodic stack of amorphous BNbO₄ and Si(001), with two interfaces", "formula": "Nb20B20O96Si88", "method": "A stack is periodic, with two abrupt interfaces on Si(001), and has no native oxide, interlayer, hydrogen or fixed charge. The insulator has just enough extra anions to take the electrons of the faces' cut bonds. The insulator was melted and quenched between the faces by the learned potential PET-MAD, with every mass set to 25 u, under restraints that keep the channel whole, its back bonds free of anions, the anions apart and the film unpolarised. Then r²SCAN relaxed it for up to about eight steps at one k-point, with the channel's inner planes held, and lined up the two sides by the potentials at their atoms. The insulator's edges are medians over 6 cells of the glass alone, which PET-MAD quenched and r²SCAN relaxed. They are from PBE0 with 1/ε∞ of exact exchange, in one snapshot of PET-MAD's zero-point and 300 K vibrations. The channel's edges are HSE06's at r²SCAN's lattice, with the valence edge raised as spin–orbit coupling raises r²SCAN's. The code is our DFT code, but for the channel's lattice and spin–orbit shift and the glass's ε∞, which are VASP's.", "check_against_measurements": {"summary": "This method failed its check, against internal photoemission from one group on 12 channels and photoemission from seven groups on silicon. Between channels, a change in the insulator's conduction edge over the channel's valence edge was 0.68 eV off (root mean square), where 0.5 was allowed and predicting no change gives 0.70. A change of insulator was 0.69 eV off for electrons, against 0.64, and 0.87 for holes, against 0.92. Without silica, both were about twice as far off as predicting no change. Against internal photoemission, the conduction edges of insulators other than silica lay 0.5 eV too low on silicon, on average, and 0.5 eV too high on germanium. Barriers for holes were 0.7 eV too high on average, and Al₂O₃'s and HfO₂'s on silicon 0.9 to 2.3 eV too high. Nine of the alloy channels weren't compared, SiGe among them. The channel's gap, which the barrier for electrons subtracts, is unchecked, as are the density, the permittivity and the bonds.", "properties": {}}, "caveats": ["The potential feels no long-range field, and it sets where the ions near the interface end up, and so the interface's dipole. Melting eight pairs again in r²SCAN moved their mean barriers by up to 0.7 eV, and the standard errors leave that out.", "A stack has a gap if r²SCAN gives it over 0.3 eV at its one k-point. The others are averaged in, and the mean is unsound if they are the majority.", "By our own rule, a cell is partly crystallised if its cations' strongest Bragg peak is over half a perfect crystal's. Glassy ones have 0.15 to 0.4 of it, and some lie between.", "The hybrid's gaps of these glasses can miss those of real films by about 2 eV either way. Silica's is 9.9 eV against a measured 8.9 (Afanas'ev and Stesmans, 2000)."], "this_stack": {"electron_barrier_ev": 0.409, "hole_barrier_ev": 4.491, "r2scan_gap_at_one_k_point_ev": 0.017}, "mean_of_all_stacks": {"electron_barrier_ev": 0.544, "hole_barrier_ev": 4.355, "percent_with_a_gap": 50.0}, "partly_crystallised": false, "strongest_bragg_peak_of_the_cations": 0.188, "mean_atom_of_the_channel_faces": {"bonds_to_insulator_anions": 2.125, "bonds_to_insulator_cations": 0.0, "bonds_along_the_face": 0.0, "share_with_under_four_bonds": 0.0}, "largest_force_left_ev_angstrom": 0.081, "quench_ps": 14.7, "structure_from_learned_potential": {"lattice_angstrom": [[10.88, 0.0, 0.0], [0.0, 10.88, 0.0], [0.0, 0.0, 33.717]], "sites_fractional": [["Si", 0.982, 0.9724, 0.3965], ["Si", 0.2773, 0.281, 0.4034], ["Si", 0.9983, 0.5332, 0.4058], ["Si", 0.2098, 0.7343, 0.4223], ["Si", 0.5302, 0.0151, 0.4037], ["Si", 0.7239, 0.2305, 0.3986], ["Si", 0.493, 0.4751, 0.4021], ["Si", 0.7647, 0.7828, 0.3943], ["Si", 0.1214, 0.3858, 0.3675], ["Si", 0.3737, 0.122, 0.3664], ["Si", 0.1335, 0.8603, 0.3634], ["Si", 0.3727, 0.6324, 0.3693], ["Si", 0.6188, 0.3679, 0.3576], ["Si", 0.8778, 0.1278, 0.3623], ["Si", 0.6222, 0.8851, 0.3568], ["Si", 0.8704, 0.6283, 0.3598], ["Si", 0.0046, 0.2559, 0.3243], ["Si", 0.2497, 0.9978, 0.3245], ["Si", 0.0024, 0.7494, 0.3214], ["Si", 0.2529, 0.506, 0.3254], ["Si", 0.492, 0.2418, 0.3212], ["Si", 0.7544, 0.0067, 0.3203], ["Si", 0.4948, 0.7464, 0.3236], ["Si", 0.7477, 0.4981, 0.3216], ["Si", 0.125, 0.125, 0.2823], ["Si", 0.375, 0.375, 0.2823], ["Si", 0.125, 0.625, 0.2823], ["Si", 0.375, 0.875, 0.2823], ["Si", 0.625, 0.125, 0.2823], ["Si", 0.875, 0.375, 0.2823], ["Si", 0.625, 0.625, 0.2823], ["Si", 0.875, 0.875, 0.2823], ["Si", 0.0, 0.0, 0.242], ["Si", 0.25, 0.25, 0.242], ["Si", 0.0, 0.5, 0.242], ["Si", 0.25, 0.75, 0.242], ["Si", 0.5, 0.0, 0.242], ["Si", 0.75, 0.25, 0.242], ["Si", 0.5, 0.5, 0.242], ["Si", 0.75, 0.75, 0.242], ["Si", 0.125, 0.375, 0.2017], ["Si", 0.375, 0.125, 0.2017], ["Si", 0.125, 0.875, 0.2017], ["Si", 0.375, 0.625, 0.2017], ["Si", 0.625, 0.375, 0.2017], ["Si", 0.875, 0.125, 0.2017], ["Si", 0.625, 0.875, 0.2017], ["Si", 0.875, 0.625, 0.2017], ["Si", 0.0, 0.25, 0.1613], ["Si", 0.25, 0.0, 0.1613], ["Si", 0.0, 0.75, 0.1613], ["Si", 0.25, 0.5, 0.1613], ["Si", 0.5, 0.25, 0.1613], ["Si", 0.75, 0.0, 0.1613], ["Si", 0.5, 0.75, 0.1613], ["Si", 0.75, 0.5, 0.1613], ["Si", 0.125, 0.125, 0.121], ["Si", 0.375, 0.375, 0.121], ["Si", 0.125, 0.625, 0.121], ["Si", 0.375, 0.875, 0.121], ["Si", 0.625, 0.125, 0.121], ["Si", 0.875, 0.375, 0.121], ["Si", 0.625, 0.625, 0.121], ["Si", 0.875, 0.875, 0.121], ["Si", 0.0015, 0.0011, 0.0778], ["Si", 0.2519, 0.2455, 0.0789], ["Si", 0.9985, 0.4958, 0.0782], ["Si", 0.2483, 0.7501, 0.0822], ["Si", 0.507, 0.9932, 0.0836], ["Si", 0.7528, 0.2515, 0.0767], ["Si", 0.506, 0.4887, 0.0822], ["Si", 0.7583, 0.7443, 0.0807], ["Si", 0.1289, 0.3719, 0.0367], ["Si", 0.378, 0.103, 0.0432], ["Si", 0.1311, 0.8721, 0.0385], ["Si", 0.374, 0.6138, 0.0475], ["Si", 0.6208, 0.3757, 0.036], ["Si", 0.8819, 0.1253, 0.0336], ["Si", 0.635, 0.8748, 0.0434], ["Si", 0.8641, 0.6132, 0.0365], ["Si", 0.0343, 0.231, 0.992], ["Si", 0.3059, 0.9398, 0.0005], ["Si", 0.0204, 0.7246, 0.003], ["Si", 0.2388, 0.5271, 0.001], ["Si", 0.5044, 0.2146, 0.0013], ["Si", 0.7212, 0.0203, 0.9984], ["Si", 0.5036, 0.7368, 0.0124], ["Si", 0.6999, 0.5458, 0.9841], ["O", 0.1004, 0.2512, 0.5976], ["O", 0.9086, 0.5011, 0.4438], ["O", 0.3404, 0.2851, 0.7612], ["O", 0.4021, 0.8266, 0.9913], ["O", 0.8146, 0.6102, 0.7711], ["O", 0.3184, 0.2761, 0.605], ["B", 0.9477, 0.4562, 0.6322], ["O", 0.8538, 0.595, 0.8654], ["O", 0.6828, 0.3589, 0.8888], ["O", 0.5988, 0.32, 0.7563], ["O", 0.2133, 0.3143, 0.9135], ["Nb", 0.0353, 0.3841, 0.9059], ["O", 0.6294, 0.1235, 0.4139], ["O", 0.7383, 0.6865, 0.572], ["O", 0.0662, 0.6017, 0.8089], ["O", 0.7276, 0.6298, 0.4883], ["O", 0.0511, 0.5629, 0.7319], ["O", 0.3922, 0.1425, 0.887], ["O", 0.1756, 0.8484, 0.455], ["Nb", 0.7438, 0.8746, 0.5696], ["O", 0.9871, 0.8364, 0.7987], ["Nb", 0.7128, 0.5666, 0.6078], ["O", 0.6737, 0.4243, 0.9553], ["O", 0.5451, 0.8141, 0.6903], ["O", 0.6822, 0.7429, 0.4319], ["O", 0.9592, 0.0897, 0.7706], ["O", 0.3024, 0.986, 0.9544], ["O", 0.7824, 0.6202, 0.9496], ["O", 0.7972, 0.8287, 0.9011], ["O", 0.2103, 0.9518, 0.7748], ["B", 0.8258, 0.071, 0.8691], ["O", 0.8109, 0.3693, 0.8023], ["B", 0.7933, 0.1181, 0.5456], ["O", 0.8101, 0.1353, 0.8351], ["Nb", 0.1611, 0.6523, 0.8522], ["B", 0.284, 0.2508, 0.7264], ["O", 0.1516, 0.0753, 0.8979], ["B", 0.5077, 0.8862, 0.4811], ["O", 0.194, 0.441, 0.5807], ["O", 0.4835, 0.7515, 0.8144], ["Nb", 0.7478, 0.4664, 0.4653], ["B", 0.3079, 0.3936, 0.5904], ["O", 0.6159, 0.592, 0.8708], ["O", 0.6173, 0.1231, 0.9867], ["Nb", 0.3631, 0.8779, 0.7978], ["O", 0.4862, 0.1949, 0.8248], ["Nb", 0.3126, 0.7353, 0.508], ["O", 0.0448, 0.0188, 0.4378], ["B", 0.4275, 0.1141, 0.8503], ["O", 0.2179, 0.0956, 0.6267], ["Nb", 0.4827, 0.7824, 0.6369], ["O", 0.741, 0.3871, 0.5138], ["B", 0.7343, 0.3437, 0.5521], ["O", 0.8506, 0.5336, 0.64], ["O", 0.8328, 0.9082, 0.6095], ["O", 0.256, 0.2386, 0.5196], ["Nb", 0.4869, 0.5929, 0.8373], ["O", 0.2217, 0.2253, 0.4457], ["O", 0.5805, 0.6391, 0.9846], ["O", 0.3471, 0.6174, 0.8761], ["O", 0.3281, 0.1485, 0.7065], ["O", 0.5712, 0.864, 0.6012], ["O", 0.9421, 0.0427, 0.8837], ["B", 0.4752, 0.802, 0.723], ["O", 0.4066, 0.2271, 0.964], ["B", 0.6158, 0.3994, 0.921], ["O", 0.3104, 0.6731, 0.4537], ["Nb", 0.0477, 0.9454, 0.7575], ["B", 0.3944, 0.5909, 0.5775], ["O", 0.0558, 0.952, 0.5035], ["O", 0.6843, 0.4191, 0.5806], ["O", 0.4915, 0.4139, 0.9169], ["Nb", 0.7592, 0.463, 0.8519], ["O", 0.1562, 0.1579, 0.977], ["O", 0.404, 0.4205, 0.8428], ["Nb", 0.468, 0.3382, 0.7945], ["O", 0.407, 0.8867, 0.5049], ["O", 0.9809, 0.4341, 0.5938], ["O", 0.7567, 0.9483, 0.9577], ["O", 0.0579, 0.7312, 0.8847], ["B", 0.0918, 0.9388, 0.4657], ["O", 0.1869, 0.3152, 0.7119], ["B", 0.2133, 0.2085, 0.6082], ["O", 0.7626, 0.312, 0.4366], ["Nb", 0.3289, 0.4508, 0.904], ["O", 0.6202, 0.475, 0.8111], ["O", 0.1138, 0.992, 0.702], ["O", 0.503, 0.9464, 0.4455], ["O", 0.0254, 0.3245, 0.7706], ["O", 0.5884, 0.6286, 0.6383], ["O", 0.4443, 0.899, 0.7472], ["B", 0.6755, 0.7309, 0.4721], ["O", 0.1314, 0.6278, 0.9938], ["B", 0.0539, 0.0931, 0.875], ["O", 0.6999, 0.036, 0.5487], ["O", 0.3856, 0.377, 0.4168], ["B", 0.4833, 0.5892, 0.7465], ["O", 0.9803, 0.2848, 0.9493], ["O", 0.7301, 0.0316, 0.8921], ["O", 0.9911, 0.8013, 0.7277], ["B", 0.0919, 0.3737, 0.5893], ["O", 0.0648, 0.1733, 0.8427], ["O", 0.8443, 0.4001, 0.7217], ["Nb", 0.9665, 0.6834, 0.7694], ["O", 0.0102, 0.4038, 0.6627], ["O", 0.249, 0.7701, 0.8223], ["O", 0.4213, 0.6906, 0.7332], ["B", 0.9419, 0.9705, 0.5201], ["B", 0.2401, 0.2323, 0.4839], ["O", 0.3433, 0.8876, 0.6575], ["O", 0.2915, 0.5077, 0.9551], ["O", 0.8684, 0.8727, 0.5279], ["Nb", 0.8947, 0.6938, 0.9161], ["Nb", 0.2552, 0.0236, 0.6748], ["O", 0.1778, 0.7437, 0.5335], ["O", 0.6076, 0.8145, 0.4937], ["O", 0.5928, 0.4937, 0.4388], ["O", 0.9233, 0.3563, 0.864], ["O", 0.164, 0.4844, 0.8734], ["Nb", 0.7198, 0.4493, 0.7553], ["O", 0.7769, 0.2331, 0.5617], ["O", 0.9754, 0.7715, 0.9592], ["O", 0.9051, 0.0895, 0.5288], ["O", 0.4283, 0.5262, 0.7774], ["O", 0.4065, 0.4692, 0.5883], ["Nb", 0.032, 0.4029, 0.7192], ["Nb", 0.2784, 0.1413, 0.9329], ["O", 0.3762, 0.6803, 0.6059], ["O", 0.8729, 0.8756, 0.4101], ["O", 0.5967, 0.5566, 0.7324], ["O", 0.4011, 0.9996, 0.8336], ["Nb", 0.939, 0.2285, 0.8082], ["B", 0.7601, 0.9375, 0.9178], ["O", 0.41, 0.6226, 0.5388], ["O", 0.0969, 0.6353, 0.4209], ["O", 0.9927, 0.5259, 0.9274]]}, "structure_after_r2scan": {"lattice_angstrom": [[10.88, 0.0, 0.0], [0.0, 10.88, 0.0], [0.0, 0.0, 33.717]], "sites_fractional": [["Si", 0.9739, 0.9751, 0.3976], ["Si", 0.2756, 0.284, 0.4043], ["Si", 0.9949, 0.5388, 0.4065], ["Si", 0.2028, 0.7438, 0.4214], ["Si", 0.5284, 0.0193, 0.4031], ["Si", 0.7203, 0.2338, 0.3993], ["Si", 0.4907, 0.4772, 0.4019], ["Si", 0.7603, 0.7845, 0.3946], ["Si", 0.119, 0.3885, 0.3689], ["Si", 0.371, 0.1245, 0.3672], ["Si", 0.1278, 0.8664, 0.364], ["Si", 0.3713, 0.6348, 0.3693], ["Si", 0.6168, 0.3701, 0.3576], ["Si", 0.8747, 0.1315, 0.3627], ["Si", 0.6198, 0.8871, 0.3569], ["Si", 0.8667, 0.6301, 0.3604], ["Si", 0.0047, 0.2568, 0.3246], ["Si", 0.2496, 0.9984, 0.3246], ["Si", 0.0014, 0.7492, 0.3219], ["Si", 0.2519, 0.5062, 0.3259], ["Si", 0.4913, 0.2418, 0.3215], ["Si", 0.7541, 0.0072, 0.3206], ["Si", 0.4945, 0.7468, 0.3234], ["Si", 0.7475, 0.4983, 0.3216], ["Si", 0.125, 0.125, 0.2823], ["Si", 0.375, 0.375, 0.2823], ["Si", 0.125, 0.625, 0.2823], ["Si", 0.375, 0.875, 0.2823], ["Si", 0.625, 0.125, 0.2823], ["Si", 0.875, 0.375, 0.2823], ["Si", 0.625, 0.625, 0.2823], ["Si", 0.875, 0.875, 0.2823], ["Si", 0.0, 0.0, 0.242], ["Si", 0.25, 0.25, 0.242], ["Si", 0.0, 0.5, 0.242], ["Si", 0.25, 0.75, 0.242], ["Si", 0.5, 0.0, 0.242], ["Si", 0.75, 0.25, 0.242], ["Si", 0.5, 0.5, 0.242], ["Si", 0.75, 0.75, 0.242], ["Si", 0.125, 0.375, 0.2017], ["Si", 0.375, 0.125, 0.2017], ["Si", 0.125, 0.875, 0.2017], ["Si", 0.375, 0.625, 0.2017], ["Si", 0.625, 0.375, 0.2017], ["Si", 0.875, 0.125, 0.2017], ["Si", 0.625, 0.875, 0.2017], ["Si", 0.875, 0.625, 0.2017], ["Si", 0.0, 0.25, 0.1613], ["Si", 0.25, 0.0, 0.1613], ["Si", 0.0, 0.75, 0.1613], ["Si", 0.25, 0.5, 0.1613], ["Si", 0.5, 0.25, 0.1613], ["Si", 0.75, 0.0, 0.1613], ["Si", 0.5, 0.75, 0.1613], ["Si", 0.75, 0.5, 0.1613], ["Si", 0.125, 0.125, 0.121], ["Si", 0.375, 0.375, 0.121], ["Si", 0.125, 0.625, 0.121], ["Si", 0.375, 0.875, 0.121], ["Si", 0.625, 0.125, 0.121], ["Si", 0.875, 0.375, 0.121], ["Si", 0.625, 0.625, 0.121], ["Si", 0.875, 0.875, 0.121], ["Si", 0.0015, 0.003, 0.0782], ["Si", 0.2516, 0.2457, 0.0794], ["Si", 0.9982, 0.4974, 0.0786], ["Si", 0.2474, 0.752, 0.0827], ["Si", 0.5075, 0.9931, 0.0841], ["Si", 0.7512, 0.2544, 0.0768], ["Si", 0.5052, 0.4896, 0.0828], ["Si", 0.7575, 0.7461, 0.0809], ["Si", 0.1308, 0.3754, 0.0372], ["Si", 0.3792, 0.1052, 0.0442], ["Si", 0.1335, 0.8777, 0.0389], ["Si", 0.3751, 0.6174, 0.0488], ["Si", 0.6199, 0.3811, 0.0357], ["Si", 0.8825, 0.1294, 0.034], ["Si", 0.6361, 0.8777, 0.0432], ["Si", 0.8656, 0.6167, 0.037], ["Si", 0.0351, 0.2363, 0.9933], ["Si", 0.31, 0.943, 0.0019], ["Si", 0.0223, 0.7291, 0.0057], ["Si", 0.2392, 0.5338, 0.0027], ["Si", 0.5051, 0.2191, 0.0036], ["Si", 0.7214, 0.0267, 0.9996], ["Si", 0.5049, 0.7387, 0.0133], ["Si", 0.7015, 0.5434, 0.9885], ["O", 0.069, 0.2929, 0.5963], ["O", 0.9048, 0.5065, 0.4448], ["O", 0.3424, 0.2943, 0.7608], ["O", 0.4021, 0.8272, 0.9918], ["O", 0.8212, 0.6276, 0.772], ["O", 0.2853, 0.3168, 0.6068], ["B", 0.9272, 0.4853, 0.6389], ["O", 0.8551, 0.6062, 0.867], ["O", 0.6839, 0.3665, 0.8889], ["O", 0.6022, 0.339, 0.7583], ["O", 0.215, 0.3233, 0.9163], ["Nb", 0.0383, 0.3925, 0.9077], ["O", 0.6279, 0.1259, 0.4152], ["O", 0.7599, 0.7127, 0.58], ["O", 0.0744, 0.6255, 0.8112], ["O", 0.7219, 0.6354, 0.4894], ["O", 0.0603, 0.5818, 0.735], ["O", 0.3977, 0.1643, 0.889], ["O", 0.1696, 0.8576, 0.4575], ["Nb", 0.7712, 0.9005, 0.5807], ["O", 0.9816, 0.8589, 0.8002], ["Nb", 0.7071, 0.5873, 0.6102], ["O", 0.6817, 0.4293, 0.9554], ["O", 0.5308, 0.8318, 0.6906], ["O", 0.6763, 0.7458, 0.4322], ["O", 0.9701, 0.1102, 0.7729], ["O", 0.3108, 0.9941, 0.9558], ["O", 0.7827, 0.6251, 0.952], ["O", 0.7994, 0.837, 0.9027], ["O", 0.2158, 0.9647, 0.7793], ["B", 0.8344, 0.0813, 0.8697], ["O", 0.8153, 0.3837, 0.8038], ["B", 0.8135, 0.1468, 0.5534], ["O", 0.8201, 0.1487, 0.8361], ["Nb", 0.167, 0.6665, 0.8568], ["B", 0.2889, 0.2744, 0.7246], ["O", 0.1612, 0.0813, 0.8977], ["B", 0.5008, 0.8927, 0.4806], ["O", 0.1638, 0.4867, 0.5849], ["O", 0.4825, 0.76, 0.8173], ["Nb", 0.7435, 0.472, 0.4651], ["B", 0.2774, 0.4357, 0.593], ["O", 0.618, 0.6004, 0.8748], ["O", 0.6168, 0.1285, 0.9876], ["Nb", 0.3688, 0.8934, 0.8034], ["O", 0.4893, 0.2103, 0.8256], ["Nb", 0.2965, 0.7569, 0.5062], ["O", 0.0336, 0.0234, 0.4393], ["B", 0.4347, 0.1328, 0.8529], ["O", 0.1844, 0.1342, 0.6257], ["Nb", 0.4795, 0.8136, 0.6361], ["O", 0.7345, 0.3942, 0.5142], ["B", 0.7356, 0.366, 0.5537], ["O", 0.8232, 0.5478, 0.6503], ["O", 0.8506, 0.9337, 0.6227], ["O", 0.229, 0.3037, 0.5194], ["Nb", 0.4919, 0.6018, 0.8403], ["O", 0.2255, 0.2309, 0.4483], ["O", 0.5829, 0.6402, 0.9864], ["O", 0.3506, 0.6249, 0.8796], ["O", 0.3329, 0.18, 0.7007], ["O", 0.5869, 0.8886, 0.6047], ["O", 0.9503, 0.0526, 0.8845], ["B", 0.4694, 0.815, 0.7251], ["O", 0.4061, 0.2355, 0.9664], ["B", 0.6197, 0.4053, 0.9222], ["O", 0.3028, 0.6837, 0.4534], ["Nb", 0.0573, 0.9652, 0.7596], ["B", 0.3771, 0.6272, 0.5777], ["O", 0.0704, 0.9839, 0.5059], ["O", 0.6793, 0.4456, 0.5799], ["O", 0.4948, 0.4188, 0.919], ["Nb", 0.7619, 0.4743, 0.8537], ["O", 0.1551, 0.1604, 0.9774], ["O", 0.4105, 0.4335, 0.8437], ["Nb", 0.4702, 0.3511, 0.7938], ["O", 0.4009, 0.9018, 0.5051], ["O", 0.9508, 0.4762, 0.5989], ["O", 0.7598, 0.9606, 0.9581], ["O", 0.0621, 0.7385, 0.8895], ["B", 0.091, 0.9532, 0.4675], ["O", 0.1937, 0.3438, 0.7116], ["B", 0.1803, 0.2481, 0.6079], ["O", 0.7581, 0.3162, 0.4374], ["Nb", 0.3327, 0.4575, 0.9062], ["O", 0.6282, 0.4956, 0.8124], ["O", 0.1248, 0.0186, 0.7044], ["O", 0.4971, 0.9508, 0.4447], ["O", 0.0335, 0.3457, 0.773], ["O", 0.5743, 0.6515, 0.6355], ["O", 0.4464, 0.9075, 0.7513], ["B", 0.667, 0.7337, 0.4723], ["O", 0.1323, 0.6334, 0.9939], ["B", 0.0617, 0.1046, 0.8762], ["O", 0.7255, 0.0604, 0.5598], ["O", 0.3847, 0.3799, 0.4176], ["B", 0.485, 0.6017, 0.7478], ["O", 0.982, 0.2926, 0.9506], ["O", 0.7378, 0.0409, 0.8918], ["O", 0.0157, 0.8171, 0.7303], ["B", 0.0618, 0.4176, 0.5915], ["O", 0.07, 0.1932, 0.8459], ["O", 0.8505, 0.4119, 0.7251], ["Nb", 0.9735, 0.7052, 0.7726], ["O", 0.0058, 0.4353, 0.6654], ["O", 0.2522, 0.7952, 0.8311], ["O", 0.42, 0.7011, 0.7347], ["B", 0.9644, 0.0015, 0.5272], ["B", 0.2278, 0.2689, 0.485], ["O", 0.3457, 0.9329, 0.6529], ["O", 0.2957, 0.5149, 0.9569], ["O", 0.8994, 0.9034, 0.5408], ["Nb", 0.8927, 0.7013, 0.9199], ["Nb", 0.2485, 0.0598, 0.6709], ["O", 0.1654, 0.7611, 0.5339], ["O", 0.5965, 0.817, 0.4932], ["O", 0.5886, 0.4997, 0.4389], ["O", 0.9253, 0.3695, 0.8655], ["O", 0.1671, 0.494, 0.8755], ["Nb", 0.7274, 0.4711, 0.7573], ["O", 0.7903, 0.2638, 0.5669], ["O", 0.9734, 0.7795, 0.9624], ["O", 0.9245, 0.1198, 0.5357], ["O", 0.431, 0.5348, 0.778], ["O", 0.3778, 0.5078, 0.5915], ["Nb", 0.0375, 0.4247, 0.7219], ["Nb", 0.2814, 0.1488, 0.9354], ["O", 0.3665, 0.723, 0.6045], ["O", 0.8679, 0.8764, 0.4115], ["O", 0.5999, 0.5742, 0.734], ["O", 0.4161, 0.014, 0.8382], ["Nb", 0.9457, 0.2478, 0.8106], ["B", 0.7646, 0.9477, 0.9184], ["O", 0.3957, 0.6493, 0.5387], ["O", 0.0902, 0.6434, 0.422], ["O", 0.9948, 0.5328, 0.9295]]}, "definitions": "The barrier for holes is the channel's valence edge less the insulator's, and that for electrons is the insulator's conduction edge less the channel's. By our own rule, the glass's valence edge passes over one filled level for every 20 anions, which in oxides usually puts it 0.2 to 0.7 eV under the highest, and with nitrogen can put it further. Its conduction edge passes over up to as many empty levels that are spread over fewer than ten atoms.", "run_times": ["r²SCAN and HSE06 on the channel's crystal in our DFT code (8 atoms): 26 s on 16 vCPUs (Intel Xeon).", "melt, quench and vibrations of the glass with PET-MAD, 6 runs (108 atoms): 1,906 to 2,306 s each on 4 vCPUs (AMD EPYC).", "r²SCAN relaxation of the glass in our DFT code, 6 runs (108 atoms): 277 to 721 s each on 16 vCPUs (AMD EPYC, Intel Xeon).", "levels of the glass in our DFT code, once with HSE06 and twice with dielectric-dependent PBE0, 6 runs (108 atoms): 418 to 646 s each on 16 vCPUs (AMD EPYC, Intel Xeon).", "melt and quench of the insulator on the channel with PET-MAD, 10 runs (224 atoms): 628 to 1,388 s each on 16 vCPUs (AMD EPYC, Intel Xeon).", "r²SCAN relaxation of the stack in our DFT code, 10 runs (224 atoms): 188 to 330 s each on 16 vCPUs (Intel Xeon)."]}